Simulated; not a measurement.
{"formula": "SrLaGe2", "space_group": "Pmc2_1", "property": "Bader charges", "method": {"name": "r²SCAN, with Bader's analysis of the density", "program": "our DFT code", "known_error": "In our tests on over 100 crystals, our DFT code's and VASP's mean charges of an element differed by 0.01 e in the median, and by about 0.3 e at most, in perchlorates, where our DFT code's match a calculation with all the electrons."}, "notes": ["A Bader charge is not an oxidation state: in a salt it's usually smaller, and in an alloy it also counts how the atoms share the space.", "Our own script averages the atoms' charges, and gives any maximum of the density on a bond between two like atoms of a non-metal or metalloid to those atoms.", "Electrons between the atoms, as in an electride, count as an atom's unless the density has a maximum there.", "The remaining notes are on the crystal's structure and ground state.", "r²SCAN can give a metal moments that are too large, or that the real one lacks, and can choose the wrong order."], "caution": "The crystal's structure or ground state is in some doubt; see the notes after the results.", "structure": {"cell": {"a": 4.145, "b": 6.155, "c": 8.672}, "sites": [["Sr", "2a", 0, 0.1321, 0], ["La", "2b", 0.5, 0.3602, 0.3632], ["Ge", "2a", 0, 0.3875, 0.6451], ["Ge", "2b", 0.5, 0.1396, 0.7133]], "relaxed_in": "r²SCAN", "starting_structure": "a calculated one from the Alexandria database"}, "values": {"mean_charges_e": {"Sr": 1.27, "La": 1.24, "Ge": -1.26}, "mean_basin_volumes_Å3": {"Sr": 20.5, "La": 27.5, "Ge": 31.3}}, "ground_state": {"method": "r²SCAN", "program": "our DFT code", "energy_above_hull_meV_per_atom": 60, "magnetic_order": "ferromagnetic", "kind_of_order_is_decided_in_this_method": false}, "notes_on_the_results": {"notes": ["The remaining notes are on the crystal's structure and ground state.", "The magnetic order is undecided, since the lowest states are too close to rank with confidence."]}, "run_times": {"this_property": ["Our DFT code, r²SCAN single point with Bader charges (8 atoms, 384 k-points, spin-polarised): 56 s on 16 vCPUs (AMD EPYC)."]}}